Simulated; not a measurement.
{"fragment": "NH3", "formula": "H3N", "covered_by": "Cl*, 7 in the cell, or 7.0 a nm²", "face": "Rh(111)", "about": "Part of a network of reactions for the thermal atomic layer deposition of Rh on itself. The slab was cut from the crystal at rev-vdW-DF2's lattice (a = 3.811 Å), and is 6.6 Å thick, with its lowest 50% of atoms held. In rev-vdW-DF2's tests of this slab with Cl, CO and an adatom, a finer k-mesh than the energies' moved an energy of adsorption by up to 0.01 eV (0.6%), a wider cell (where the site was the same) by 0.04 eV (2.1%), and more held layers by 0.06 eV (3.0%), where the percentages are of those energies' mean size. The clean slab has no moment in rev-vdW-DF2, but r²SCAN+rVV10 has a magnetic state that is 3 meV an atom lower, which isn't used.", "method": "Plane-wave PAW DFT in our DFT code. rev-vdW-DF2 made the structures and vibrations, from starts that learned potentials proposed, and r²SCAN+rVV10, optB88-vdW and RPBE are single points on those structures. optB88-vdW is close kin to rev-vdW-DF2, so their agreement shows little. RPBE has no dispersion, so it binds large fragments too weakly, to the slab and to each other. A star marks what is adsorbed. Energies are electronic, with no zero-point energy unless they say so. PET-MAD ran with D3 dispersion. The slab is Rh64, with its lowest 32 atoms held, in a cell of 1.01 nm² by 22.5 Å, with a dipole correction. Its k-mesh is 2×2 shifted for structures and 3×3 shifted for energies, which are extrapolated from a Gaussian smearing of 0.2 eV. Each energy had a search for lower electronic states. rev-vdW-DF2's also tested for a magnet, and the other methods have spin only where it found one. In a bond or a structure the slab's atoms are marked (s) and the layer's (l), and z is from the slab's highest atom under the layer alone. Atoms count as bonded within 1.22 times the sum of their covalent radii plus 0.1 Å, and hollows of different stacking aren't told apart. Wavenumbers are with the slab held still, so by the reduced mass the stretch of a bond to one of its atoms is too low, by up to about half where that atom is much the lighter. The layer is held still too, so the stretch of a heavy atom's bond to one of its light atoms can be several times too low. The layer's copies are spectators, and whatever the equation names is added to them. Every structure has that same count, which stay whole on the slab but are arranged anew, and its energy is taken against the layer alone, as its own search arranged it, which needn't be the lowest way. What is added can squeeze the spectators into the rest of a small cell, which can cost more than on a wide face at this coverage. Only a metal atom that is added, bare or in a complex, may bond to spectators, and not if one of its ligands is their like. Any other bond to one counts as another species, and so as another step. Whether such a layer would form, or last at a process's temperature, isn't tested here.", "the_layer_alone_in_rev-vdW-DF2": {"copies_by_their_bonds": {"Cl to 2 Rh": 5, "Cl to 3 Rh": 2}}, "known_errors": ["Against 9 binding energies of H, O and small molecules on Ru, Rh and Ir, derived from measurements, the mean absolute error was 0.33 eV (29% of the mean size) in rev-vdW-DF2, 0.49 (43%) in r²SCAN+rVV10, 0.33 (29%) in optB88-vdW and 0.29 (25%) in RPBE. In rev-vdW-DF2, all of them were too strong. RPBE's error is mostly that of NH₃ and two alkanes, which it binds too weakly or not at all. In rev-vdW-DF2, 7 differences between them of over 0.2 eV (0.61 on average) were 25% off, and 100% had the right sign. So rev-vdW-DF2 missed our pass mark (0.2 eV and 25%, with differences under 50% off and 85% right in sign). Trends between faces are barely tested. No measured case had a halogen, a precursor or a large ligand, or was on Mo or a compound.", "That check is of clean faces. Among spectators only two values were checked, water's binding among O on Ru and CO's barrier to burning among O on Rh (with 0.44 of a layer, against the measured 0.5), and the mean absolute error was 0.18 eV (20% of the mean size) in rev-vdW-DF2, 0.33 (37%) in r²SCAN+rVV10, 0.18 (21%) in optB88-vdW and 0.27 (30%) in RPBE. These are too few for a pass.", "A lower arrangement may exist. A fragment that is no step's reactant has seldom had such a start.", "Of 161 random states and tops on covered faces, a search twice as long from another seed found one lower by over 0.1 eV for 29 (18%), by 1.12 eV at most, and only a higher one for 25. It found one for 1 of the 2 that had none.", "In 14 random cases with no spin in the narrower cells, VASP's r²SCAN+rVV10 gave the saddles' heights over their two ends within 0.008 eV of this program's on average (1.0% of their mean size), and 0.04 eV at worst."], "search": "The learned potential PET-MAD relaxed 56 starts, and then 32 changes to the lowest. Another learned potential relaxed the lowest again. DFT relaxed 3 of the proposed structures.", "reaction": "NH3(g) → NH3*", "its_energy_eV": {"covered": {"rev-vdW-DF2": -1.15, "r²SCAN+rVV10": -1.25, "optB88-vdW": -1.2, "RPBE": -0.52, "range": "0.73 eV, 71% of their mean size (0.10 eV without RPBE)", "signs": "agree"}, "clean": {"rev-vdW-DF2": -1.14, "r²SCAN+rVV10": -1.26, "optB88-vdW": -1.13, "RPBE": -0.59}}, "rise_from_the_clean_face_eV": {"rev-vdW-DF2": -0.01, "r²SCAN+rVV10": 0.01, "optB88-vdW": -0.07, "RPBE": 0.06, "range": "0.13 eV, of values near zero (0.08 eV without RPBE)", "signs": "differ, but only by RPBE's"}, "in_rev-vdW-DF2": {"bonded": "N to 1 Rh", "bonded_on_the_clean_face": "N to 1 Rh", "bonds_to_the_slab_Å": {"N1–Rh(s)": [2.1]}, "own_bonds_Å": {"N1–H2": 1.03, "N1–H3": 1.03, "N1–H4": 1.03}, "bader_charge_e": 0.23, "bader_charges_e": {"N1": -1.03, "H2": 0.42, "H3": 0.42, "H4": 0.42}, "work_function_eV": {"the_layer_alone": 5.65, "with_it": 5.57}, "wavenumbers_cm-1": "231 231 232 407 775 776 1220 1569 1571 3175 3268 3270", "to_the_nearest_spectators_Å": ["H2–Cl(l) 2.20", "H3–Cl(l) 2.20", "H4–Cl(l) 2.21"], "structure_Å": "N1 0.00 0.00 2.16; H2 -0.97 0.12 2.50; H3 0.38 -0.90 2.50; H4 0.58 0.78 2.50; Rh(s) 0.01 -0.01 0.06; Cl(l) -3.15 0.30 2.28; Cl(l) 1.30 -2.89 2.28; Cl(l) 1.83 2.58 2.28"}, "run_times": ["a search for a fragment's layers with the learned potential PET-MAD (80 atoms): 1,320 s on 16 vCPUs (AMD EPYC).", "anneals by molecular dynamics, and relaxations with a learned potential, and not DFT (71 atoms): 82 s on one shared H100.", "relaxations with a learned potential, and not DFT, 2 runs (71 to 75 atoms): 2 to 3 s each on one shared H100.", "rev-vdW-DF2 relaxation of a slab in our DFT code, 7 runs (71 to 75 atoms): 32 to 171 s each on 16 vCPUs (AMD EPYC, Intel Xeon).", "rev-vdW-DF2 single point on a slab in our DFT code, with a search for lower electronic states, 3 runs (71 to 75 atoms): 17 to 939 s each on 16 vCPUs (AMD EPYC, Intel Xeon).", "a search for a fragment's poses with the learned potential PET-MAD (68 atoms): 59 s on 16 vCPUs (AMD EPYC).", "a search for a fragment's poses among spectators with the learned potential PET-MAD (75 atoms): 265 s on 16 vCPUs (AMD EPYC).", "r²SCAN+rVV10 single point on a slab in our DFT code, with a search for lower electronic states, 2 runs (71 to 75 atoms): 145 to 153 s each on 16 vCPUs (AMD EPYC).", "optB88-vdW single point on a slab in our DFT code, with a search for lower electronic states, 2 runs (71 to 75 atoms): 61 to 63 s each on 16 vCPUs (AMD EPYC).", "RPBE single point on a slab in our DFT code, with a search for lower electronic states, 2 runs (71 to 75 atoms): 31 to 42 s each on 16 vCPUs (AMD EPYC).", "rev-vdW-DF2 force constants of an adsorbate by finite differences in our DFT code (75 atoms): 847 s on 16 vCPUs (Intel Xeon)."]}